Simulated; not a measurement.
{"formula": "ScFe6Al6", "space_group": "Immm", "property": "electric field gradients and quadrupole couplings", "method": {"name": "r²SCAN", "program": "dft", "known_error": "In our tests on 74 crystals, none a known magnet or with a U, 83 quadrupole couplings lay typically 10% from the measured ones, but small ones can be far off, and in four salts with nearly degenerate d orbitals Fe's Mössbauer splittings were mostly 1.6 to 3 times too large."}, "notes": ["The gradients are for atoms at rest. Vzz is the tensor's principal value of largest size. A coupling is the size of eQVzz/h, for the isotope's tabulated quadrupole moment Q (Stone, IAEA, INDC(NDS)-0833, 2021). A site's number counts its element's sites in the structure's order.", "The gradients are those of the magnetic state, whose order, uneven filling of the orbitals or slight distortion can give a site a gradient or an asymmetry that the structure's symmetry forbids. Where it makes a site's atoms differ, the largest is given. An NQR line leaves out the hyperfine field of that order, which would split it.", "The remaining notes are on the crystal's structure and ground state.", "r²SCAN can give a metal moments that are too large, or that the real one lacks, and can choose the wrong order."], "caution": "Some of these results are doubtful; see the notes after them.", "structure": {"cell": {"a": 4.931, "b": 8.484, "c": 8.528}, "sites": [["Sc", "2a", 0, 0, 0], ["Fe", "4h", 0, 0.2596, 0.5], ["Fe", "8k", 0.25, 0.25, 0.25], ["Al", "4g", 0, 0.3333, 0], ["Al", "4i", 0, 0, 0.3437], ["Al", "4j", 0.5, 0, 0.1854]], "relaxed_in": "r²SCAN", "starting_structure": "a calculated one from the Materials Project"}, "values": {"sites": {"Sc": {"Vzz_1e21_V_per_m2": -0.99, "asymmetry": 0.47, "isotope": "45Sc", "quadrupole_coupling_size_MHz": 5.28, "highest_NQR_line_MHz": 1.11}, "Fe1": {"Vzz_1e21_V_per_m2": -6.14, "asymmetry": 0.42}, "Fe2": {"Vzz_1e21_V_per_m2": -5.91, "asymmetry": 0.34}, "Al1": {"Vzz_1e21_V_per_m2": 2.47, "asymmetry": 0.23, "Vzz_axis": "along b (along its bonds to Al and Sc)", "isotope": "27Al", "quadrupole_coupling_size_MHz": 8.74, "highest_NQR_line_MHz": 2.59}, "Al2": {"Vzz_1e21_V_per_m2": -3.5, "asymmetry": 0.61, "Vzz_axis": "along b", "isotope": "27Al", "quadrupole_coupling_size_MHz": 12.4, "highest_NQR_line_MHz": 3.5}, "Al3": {"Vzz_1e21_V_per_m2": -3.74, "asymmetry": 0.59, "Vzz_axis": "along b", "isotope": "27Al", "quadrupole_coupling_size_MHz": 13.3, "highest_NQR_line_MHz": 3.76}}}, "ground_state": {"method": "r²SCAN", "program": "dft", "energy_above_hull_meV_per_atom": 0, "magnetic_order": "ferromagnetic"}, "notes_on_the_results": {"notes": ["By Löwdin's projections, Al1's p orbital along the axis of Vzz holds 0.74 electrons, and the two across it 0.85 each on average; Al2's p orbital along the axis of Vzz holds 0.98 electrons, and the two across it 0.73 each on average; Al3's p orbital along the axis of Vzz holds 0.99 electrons, and the two across it 0.77 each on average. These counts move charge from anions to cations, so they compare only between sites with like neighbours, and to about 0.03 electron. In our tests such counts followed large changes of a gradient, but not always those of about 10%.", "At Sc, Fe1 and Fe2, a coarser mesh of k-points may change the gradient by up to a quarter, or by 0.04 × 10²¹ V/m² where it is small."]}, "run_times": {"this_property": ["r²SCAN single point with electric field gradients, 2 runs (13 atoms, spin-polarised): 30 s (500 k-points) and 70 s (1,215 k-points) on 16 vCPUs (AMD EPYC).", "r²SCAN single point (13 atoms, 576 k-points, spin-polarised): 43 s on 16 vCPUs (AMD EPYC).", "Together these used 38 vCPU-minutes."]}}